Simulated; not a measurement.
{"formula": "Mg2ZnSn2", "space_group": "Ibam", "property": "Mössbauer parameters", "of": {"nucleus": "119Sn"}, "method": {"name": "r²SCAN", "program": "dft", "known_error": "In our tests its isomer shifts missed 27 measured ones by 0.12 mm/s on average, and its splittings were typically a quarter off, and too large for tin(II)."}, "notes": ["The parameters are for atoms at rest. Velocities are for the γ ray of 23.87 keV. The splitting has the sign of eQVzz, for the excited level's tabulated quadrupole moment Q of −132 mb (Stone, IAEA, INDC(NDS)-0833, 2021).", "The isomer shift is against CaSnO₃ or SnO₂, from the density at the nucleus by a straight line that is fitted to the measured shifts of 27 sites. How well it ranks similar crystals hasn't been tested.", "Spin–orbit coupling is left out, which can move the gradients at and beside Sn. In our tests it moved some heavy elements' by next to nothing, and Bi's in Bi₂Se₃ by over half.", "The remaining notes are on the crystal's structure and ground state.", "r²SCAN puts grey tin, the reference for Sn, about 0.1 eV per atom too far below white tin, the metal (against the real difference in Mehl et al., arXiv:2010.07168). So a metal's formation energy can be about 0.1 eV too high for each Sn atom, as our fit to measured intermetallics also finds, with a wide scatter. That changes its energy above the hull only where elemental Sn is a competing phase."], "structure": {"cell": {"a": 6.843, "b": 11.814, "c": 5.667}, "sites": [["Mg", "8j", 0.1577, 0.4047, 0], ["Zn", "4a", 0, 0, 0.25], ["Sn", "8j", 0.228, 0.1565, 0]], "relaxed_in": "r²SCAN", "starting_structure": "a calculated one from the Alexandria database"}, "values": {"sites": {"Sn": {"isomer_shift_mm_per_s": 2.34, "quadrupole_splitting_mm_per_s": 0.45, "Vzz_1e21_V_per_m2": -5.43, "asymmetry": 0.09, "Vzz_axis": "towards a neighbouring Mg"}}}, "ground_state": {"method": "r²SCAN", "program": "dft", "energy_above_hull_meV_per_atom": 135, "magnetic_order": "none"}, "notes_on_the_results": {"notes": ["By Löwdin's projections, Sn's valence shell holds 1.79 s and 3.54 p electrons, of which the p orbital along the axis of Vzz holds 1.25 electrons, and the two across it 1.15 each on average. These counts move charge from anions to cations, so they compare only between sites with like neighbours, and to about 0.03 electron. In our tests an imbalance of under 0.2 electron followed the gradient poorly. In a few test crystals an s electron was worth about +3.6 mm/s of shift, and a p electron −0.4."]}, "run_times": {"this_property": ["r²SCAN single point with electric field gradients, 2 runs (10 atoms): 10 s (864 k-points) and 18 s (2,000 k-points) on 16 vCPUs (AMD EPYC).", "r²SCAN single point (10 atoms, 432 k-points): 35 s on 4 vCPUs (AMD EPYC).", "Together these used 9.8 vCPU-minutes."]}}